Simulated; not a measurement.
{"material": "Pmmn Cu₃Ge(100) on R-3c Ni₃C(01-12)", "family": "joints between two conductors", "design": {"substrate": "Ni3C", "film": "Cu3Ge", "fit": 1}, "method": "One abrupt interface between two stoichiometric slabs in vacuum, at 0 K, with the film strained to the substrate. Indices are on the axes of each space group's standard setting. Each crystal was relaxed beforehand in r²SCAN+rVV10 in VASP. The learned potential PET-MAD ranked its faces and endings, and with D3 chose the arrangement, and but for magnetic metals and some other magnets set the film's thinning and inner displacements and each slab's far face, which DFT holds as they are. r²SCAN+rVV10 in our DFT code (PAW, 480 eV, dipole correction) relaxed up to 6 Å on each side of the interface, and the same atoms of each slab alone, for up to three pairs of endings. The values are those of the pair with the highest work of separation less the cost of its two cuts, which is the potential's less what the bare slabs gain in DFT.", "check_against_measurements": {"summary": "The works were compared with published values for 30 pairs. The 6 pairs of solid elements, whose values rest on estimated surface energies, were 0.27 J/m² off (root mean square), but the 24 of a metal on a carbide, nitride or boride, mostly measured as liquid drops and then raised by 28% (the median by which the solid metals' calculated surface energies exceed their liquids' measured surface tensions), were 1.3 J/m² too high on average, and their differences hardly beat predicting none (1.15 against 1.26 J/m²). The work functions of 41 faces, nearly all of elements, were 0.31 eV off, and 0.11 eV too low on average. Works between other compounds, and the distance, are unchecked. About a fifth of the library was added after this comparison: most of its magnets, ordered alloys and semimetals, every crystal of over 24 atoms, and those with Pr, Nd or a noble gas.", "properties": {"work of separation": {"bar": "missed, with an error in a change of 1.18 J/m², against a bar of 0.45 and 1.44 for predicting no change", "least_change_taken_as_resolved": "1.45 J/m²"}, "contact potential": {"bar": "missed, with an error in a change of 0.41 eV, against a bar of 0.30 and 0.82 for predicting no change", "least_change_taken_as_resolved": "0.45 eV"}}}, "warnings": ["Nothing tests how far the two crystals would react in time, or whether this interface could be grown. Other faces, endings or oxygen contents can give very different values."], "substrate": {"formula": "Ni3C", "space_group": "R-3c", "lattice_lengths_A": [4.548, 4.548, 12.779], "face": "(01-12)", "cells_in_the_ending": 1, "outer_planes_before_relaxing": "Ni₂, Ni₂ at 1.1 Å, C₂ at 1.7 Å, Ni₂ at 2.3 Å", "on_the_relaxed_bare_face": "each element's outermost atom lies at a depth of 0.0 Å for Ni and 1.5 Å for C", "bare_work_function_eV": 4.59}, "film": {"formula": "Cu3Ge", "space_group": "Pmmn", "lattice_lengths_A": [4.158, 5.218, 4.519], "face": "(100)", "cells_in_the_ending": 1, "outer_planes_before_relaxing": "Cu₃Ge, Cu₃Ge at 2.1 Å", "on_the_relaxed_bare_face": "each element's outermost atom lies at a depth of 0.0 Å for Ge and 0.1 Å for Cu", "note": "The lattice lengths are the unstrained crystal's, and the bare levels the strained film's.", "bare_work_function_eV": 4.89}, "fit": "1 cell of Cu₃Ge(100) on 1 of Ni₃C(01-12), with [001] along [2-1-10], in 22.8 Å² and 56 atoms; the film is strained by +0.6% and −4.1% in the plane and +1.8% along its normal", "values": {"work_of_separation_J_per_m2": 3.49, "shortest_distance_across_A": 2.31, "contact_potential_eV": 0.3}, "standard_errors": {}, "definitions": {"work_of_separation_J_per_m2": "The energy to part the interface into two relaxed slabs, with the film still strained.", "shortest_distance_across_A": "The shortest distance between an atom of the substrate and one of the film.", "contact_potential_eV": "The film's work function less the substrate's, on the bare faces that join."}, "search": ["the learned potential PET-MAD, with D3's dispersion, relaxed 32 placings of 2 pairs of endings, and has a work of separation of 3.83 J/m² for this one", "Ni₃C ends, before relaxing and in one cell of its face, in Ni₂, Ni₂ at 1.1 Å, C₂ at 1.7 Å, Ni₂ at 2.3 Å", "Cu₃Ge ends, before relaxing and in one cell of its face, in Cu₃Ge, Cu₃Ge at 2.1 Å"], "other_endings": ["in the same DFT with Ni₃C ending in Ni₂, C₂ at 0.6 Å, Ni₂ at 1.2 Å, Ni₂ at 2.3 Å, which ranks 1.09 J/m² behind: contact potential −0.02 eV and work of separation 2.40 J/m², with a bare work function of 4.90 eV for Ni₃C and Cu–C nearest across (its joined cell's furthest atom, of Cu, moved 0.70 Å)"], "bonding": "shortest distance across 2.31 Å (Ge–Ni, the film's atom first); contacts within 1.17 times their covalent radii and 0.7 Å of both atoms' shortest: Ge–Ni 8.8 per nm² at 2.31–2.34 Å, Cu–Ni 43.9 per nm² at 2.39–2.87 Å", "structure": {"cell_A": [[4.548, 0.0, 0.0], [0.0, 5.004, 0.0], [0.0, 0.0, 38.4]], "symbols": "Ni Ni C C Ni Ni Ni Ni Ni Ni C C Ni Ni Ni Ni Ni Ni C C Ni Ni Ni Ni Ni Ni C C Ni Ni Ni Ni Cu Cu Cu Ge Cu Cu Cu Ge Cu Cu Cu Ge Cu Cu Cu Ge Cu Cu Cu Ge Cu Cu Cu Ge", "substrate_atoms": 32, "positions_from_the_learned_potential_A": [[3.83, 0.15, 7.04], [3.0, 2.64, 7.04], [2.24, 4.29, 7.34], [0.04, 1.79, 7.34], [0.75, 3.38, 7.91], [1.52, 0.88, 7.91], [3.79, 1.56, 9.09], [3.03, 4.06, 9.09], [1.54, 2.21, 10.15], [0.74, 4.71, 10.15], [0.01, 1.32, 10.74], [2.27, 3.82, 10.74], [3.02, 0.43, 11.33], [3.8, 2.93, 11.33], [1.48, 3.59, 12.41], [0.79, 1.09, 12.41], [3.81, 4.26, 13.5], [3.01, 1.76, 13.5], [2.29, 3.36, 14.1], [4.53, 0.86, 14.09], [0.72, 2.49, 14.6], [1.55, 4.99, 14.6], [3.72, 0.63, 15.78], [3.1, 3.13, 15.77], [1.42, 1.38, 16.69], [0.86, 3.89, 16.7], [0.01, 0.37, 17.43], [2.27, 2.86, 17.43], [3.35, 4.16, 18.22], [3.47, 1.65, 18.25], [1.12, 2.77, 18.88], [1.16, 0.28, 18.88], [4.14, 4.06, 31.25], [1.87, 0.31, 31.21], [1.88, 2.8, 31.21], [4.13, 1.55, 31.36], [1.04, 1.55, 29.12], [3.35, 0.32, 29.12], [3.35, 2.79, 29.13], [1.11, 4.06, 29.15], [4.14, 4.06, 27.04], [1.87, 0.3, 27.03], [1.87, 2.81, 27.04], [4.11, 1.55, 27.01], [1.06, 1.56, 24.95], [3.35, 0.31, 24.92], [3.35, 2.81, 24.92], [1.08, 4.06, 24.95], [4.11, 4.06, 22.75], [1.87, 0.29, 22.89], [1.87, 2.82, 22.88], [4.05, 1.55, 22.8], [1.08, 1.54, 20.92], [3.35, 0.35, 20.49], [3.39, 2.83, 20.49], [1.14, 4.04, 20.83]], "relaxed_positions_A": [[3.83, 0.15, 7.04], [3.0, 2.64, 7.04], [2.24, 4.29, 7.34], [0.04, 1.79, 7.34], [0.75, 3.38, 7.91], [1.52, 0.88, 7.91], [3.79, 1.56, 9.09], [3.03, 4.06, 9.09], [1.54, 2.21, 10.15], [0.74, 4.71, 10.15], [0.01, 1.32, 10.74], [2.27, 3.82, 10.74], [3.02, 0.43, 11.33], [3.8, 2.93, 11.33], [1.48, 3.59, 12.41], [0.79, 1.09, 12.41], [3.81, 4.26, 13.5], [3.01, 1.76, 13.5], [2.29, 3.36, 14.1], [4.54, 0.86, 14.1], [0.71, 2.5, 14.6], [1.56, 5.0, 14.6], [3.72, 0.64, 15.78], [3.11, 3.14, 15.77], [1.41, 1.39, 16.69], [0.87, 3.89, 16.69], [0.01, 0.36, 17.43], [2.28, 2.86, 17.42], [3.32, 4.18, 18.22], [3.51, 1.67, 18.24], [1.18, 2.77, 18.89], [1.12, 0.29, 18.89], [4.18, 4.06, 31.31], [1.91, 0.31, 31.27], [1.91, 2.8, 31.27], [4.16, 1.56, 31.43], [1.07, 1.56, 29.18], [3.38, 0.32, 29.19], [3.39, 2.79, 29.19], [1.14, 4.06, 29.22], [4.18, 4.06, 27.1], [1.9, 0.3, 27.1], [1.9, 2.81, 27.1], [4.15, 1.56, 27.07], [1.1, 1.56, 24.97], [3.37, 0.3, 24.97], [3.36, 2.81, 24.97], [1.1, 4.06, 25.0], [4.11, 4.07, 22.77], [1.89, 0.29, 22.89], [1.9, 2.83, 22.89], [4.05, 1.56, 22.85], [1.01, 1.55, 20.94], [3.29, 0.37, 20.49], [3.36, 2.85, 20.49], [1.1, 4.05, 20.84]], "largest_force_eV_per_A": 0.015}, "run_times": ["structure search with the learned potential PET-MAD and D3 (56 atoms): 191 s on 16 vCPUs (AMD EPYC).", "r²SCAN+rVV10 relaxation of a slab in our DFT code, 5 runs (24 to 56 atoms): 44 to 147 s each on 16 vCPUs (AMD EPYC).", "r²SCAN+rVV10 single point of a slab in our DFT code, 5 runs (24 to 56 atoms): 40 to 176 s each on 16 vCPUs (AMD EPYC, Intel Xeon)."]}